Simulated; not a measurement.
{"step": "Ti(N(CH3)2)(NH)* + H* → Ti(NH)* + HN(CH3)2*", "face": "TiN(100)", "about": "Part of a network of reactions for the thermal atomic layer deposition of TiN on itself. The slab was cut from the crystal at rev-vdW-DF2's lattice (a = 4.230 Å), and is 6.4 Å thick, with its lowest 50% of atoms held and N and Ti outermost. In rev-vdW-DF2 it had the lowest surface energy of 6 endings with the film's own formula, of 6 low-index faces that aren't polar, each in its smallest cell. In rev-vdW-DF2's tests of this slab with Cl, CO and an adatom, a finer k-mesh than the energies' moved an energy of adsorption by up to 0.03 eV (1.4%), a wider cell (where the site was the same) by 0.010 eV (0.5%), and more held layers by 0.12 eV (6.2%), where the percentages are of those energies' mean size. Its low work function can bring the program's warning of density in the vacuum, but 7.5 Å more vacuum moved the energies of NH₃, NH₂ and Br by under 0.001 eV (0.1% of their binding). Vibrations are taken on a rigid slab, so by the reduced mass the stretch of a bond to one of its N, other than H's, can be a quarter or more too low.", "method": "Plane-wave PAW DFT in our DFT code. rev-vdW-DF2 made the structures and vibrations, from starts that learned potentials proposed, and r²SCAN+rVV10, optB88-vdW and RPBE are single points on those structures. optB88-vdW is close kin to rev-vdW-DF2, so their agreement shows little, and RPBE has no dispersion, so it binds large fragments too weakly. A star marks what is adsorbed. Each fragment is alone in its cell on a clean face, where a film that grows is crowded and rough. Energies are electronic, with no zero-point energy unless they say so. The slab is Ti48N48, with its lowest 48 atoms held, in a cell of 1.07 nm² by 25 Å, with a dipole correction. Its k-mesh is 2×2 shifted for structures and 3×3 for energies, which are extrapolated from a Gaussian smearing of 0.2 eV. Each energy had a search for lower electronic states. rev-vdW-DF2's also tested for a magnet, and the other methods have spin only where it found one. Wavenumbers are with the slab held still, so by the reduced mass the stretch of a bond to one of its atoms is too low, by up to about half where that atom is much the lighter. Reactants and products are each at their lowest found, and apart, from runs that aren't among those timed here. Atoms count as bonded within 1.22 times the sum of their covalent radii plus 0.1 Å, and hollows of different stacking aren't told apart.", "search": "The learned potential PET-MAD began 36 scans and 80 guesses with the bonds half made, and refined the lowest. Another learned potential climbed from 32 copies of the lowest tops. DFT tried 2 of the lowest paths, and a lower one may exist. Moves between sites and conformers are taken to be faster than the step. One calculator jumped between all these structures, which is the likely cause of any warning on its trajectory's energy.", "known_errors": ["Against 15 barriers of small molecules on Ru, Rh, Ir and NiAl, derived from measurements (three are those of functionals that match molecular beams, one of them RPBE), the mean absolute error was 0.41 eV (46% of the mean size) in rev-vdW-DF2, 0.50 (55%) in r²SCAN+rVV10, 0.35 (39%) in optB88-vdW and 0.16 (18%) in RPBE. On average rev-vdW-DF2 put the 7 from the gas 0.56 eV (77%) too low, the 5 splittings on the surface 0.29 eV (31%) too low and the 3 recombinations 0.28 eV (22%) too high. In rev-vdW-DF2, 29 differences between them of over 0.2 eV (0.87 on average) were 58% off, and 86% had the right sign. So rev-vdW-DF2 missed our pass mark (0.2 eV and 25%, with differences under 50% off and 85% right in sign). RPBE met it. Trends between faces are barely tested. No measured case had a halogen, a precursor or a large ligand, or was on Mo or a silicide.", "In all 26 whole reactions that were checked against tabulated enthalpies (of metal halides, carbonyls and RuO₄), all four methods put the way from the gaseous precursor to the film too far uphill, by a mean 1.6 to 1.9 eV a molecule (47% to 57% of the mean size). Their spread doesn't show this error, and how it's shared among the steps is unknown.", "A random 162 steps were searched again on PET-MAD alone, about three times as hard and from another seed. In rev-vdW-DF2 its top was over 0.1 eV lower (about 14% of a typical barrier) in 24, and that much higher in 11. Only 10 of the lower ones were converged saddles that lead to the products, and those were at most 0.5 eV lower.", "As a test of the program alone, VASP made r²SCAN+rVV10 single points on the same structures for 1099 steps of smaller fragments without spin. Its barriers differed from our DFT code's by a mean 0.004 eV (0.6% of their mean size), and by at most 0.03."], "outcome": "The top is a saddle that was converged on DFT's forces, with a negative curvature along its mode. DFT relaxations from its two sides gave the structures before and after it. Those could stop at 0.05 eV/Å, so either may be a shelf and no true minimum. It's the highest point of a path of several stages, not all of which DFT followed.", "top_above_the_reactants_eV": {"r²SCAN+rVV10": 1.73, "optB88-vdW": 1.56, "RPBE": 1.2}, "reaction_energy_eV": {"rev-vdW-DF2": 0.91, "r²SCAN+rVV10": 1.23, "optB88-vdW": 1.03, "RPBE": 0.85, "range": "0.38 eV, 38% of their mean size (0.32 eV without RPBE)", "signs": "agree"}, "rates": {"about": "By transition-state theory, at kT/h over the highest in free energy of the top and the two sides, with no tunnelling, diffusion or count of equivalent paths. Where two fragments meet, a constant is per site, and is to be multiplied by both coverages. The adsorbate's atoms vibrate harmonically on a rigid slab, with imaginary modes and those under 50 cm⁻¹ raised to that, which understates the entropy of what is loosely bound.", "°C": [200, 300, 400], "forward": {"rev-vdW-DF2_zero_point_change_to_the_top_eV": 0.12, "rev-vdW-DF2_prefactor_over_the_top_at_300_°C_per_s": "2.7e+13", "log10_rate_constant_per_s": {"rev-vdW-DF2": [-3.2, -0.3, 1.8], "r²SCAN+rVV10": [-6.4, -2.9, -0.5], "optB88-vdW": [-4.5, -1.3, 0.9], "RPBE": [-0.7, 1.8, 3.5], "range": [5.7, 4.7, 4.0], "range_without_RPBE": [3.2, 2.6, 2.3]}}, "backward": {"rev-vdW-DF2_zero_point_change_to_the_top_eV": -0.06, "rev-vdW-DF2_prefactor_over_the_top_at_300_°C_per_s": "4.1e+12", "log10_rate_constant_per_s": {"rev-vdW-DF2": [7.7, 8.6, 9.2], "r²SCAN+rVV10": [7.9, 8.7, 9.3], "optB88-vdW": [7.6, 8.5, 9.1], "RPBE": [9.5, 10.0, 10.4], "range": [1.9, 1.5, 1.3], "range_without_RPBE": [0.3, 0.2, 0.2]}}}, "in_rev-vdW-DF2": {"apart": {"Ti(N(CH3)2)(NH)*": "Ti to 1 N and 4 Ti; N to 1 Ti (×2)", "H*": "H to 1 Ti", "Ti(NH)*": "Ti to 1 N and 4 Ti; N to 1 Ti", "HN(CH3)2*": "N to 1 Ti"}, "along_the_path": {"before": {"eV_against_the_top_on_the_structures_mesh": -0.95, "parting_Ti1–N6_Å": 2.23, "forming_N6–H13_Å": 1.04, "bonded": "Ti to 1 N and 4 Ti; N to 1 Ti"}, "top": {"eV_against_the_top_on_the_structures_mesh": 0.0, "parting_Ti1–N6_Å": 3.61, "forming_N6–H13_Å": 1.02, "bonded": "Ti to 1 N and 4 Ti; N to 1 Ti"}, "after": {"eV_against_the_top_on_the_structures_mesh": -0.52, "parting_Ti1–N6_Å": 5.08, "forming_N6–H13_Å": 1.03, "bonded": "Ti to 1 N and 4 Ti; N to 1 Ti (×2)"}}, "at_the_top": {"bonds_to_the_slab_Å": {"Ti1–N(s)": [1.92], "Ti1–Ti(s)": [2.83, 2.9, 3.09, 3.09], "N11–Ti(s)": [2.07]}, "own_bonds_Å": {"C2–N6": 1.46, "Ti1–C7": 2.53, "N6–C7": 1.45, "Ti1–H10": 2.1, "Ti1–N11": 1.81}, "bader_charge_e": 0.01, "bader_charges_e": {"Ti1": 1.14, "C2": 0.33, "N6": -0.97, "C7": 0.25, "N11": -1.35}, "work_function_eV": {"clean": 3.17, "with_it": 2.6}, "d_band_centre_of_the_bonded_atoms_when_clean_eV": 0.79, "largest_move_of_a_slab_atom_Å": 0.22, "wavenumbers_cm-1": "62i 51 65 82 108 137 147 156 166 257 272 300 341 373 469 529 675 731 925 1043 1074 1126 1133 1275 1332 1403 1405 1429 1436 1462 1537 2507 2688 2842 2859 2957 3007 3407 3449", "structure_Å": "Ti1 0.00 0.00 1.94; C2 2.90 -3.34 3.49; H3 3.61 -2.54 3.19; H4 2.86 -3.36 4.60; H5 3.31 -4.30 3.13; N6 1.61 -3.10 2.85; C7 0.97 -1.89 3.32; H8 0.95 -1.77 4.43; H9 -0.10 -1.91 2.97; H10 1.56 -1.02 2.90; N11 -0.46 1.75 2.11; H12 -0.62 2.53 2.75; H13 0.99 -3.91 2.94; Ti(s) 2.05 0.35 -0.08; Ti(s) -2.27 -0.54 -0.09; Ti(s) 0.32 -2.25 -0.15; Ti(s) -0.55 2.05 0.06; N(s) -0.11 -0.11 0.03"}}, "run_times": ["a search for a fragment's poses with the learned potential PET-MAD (108 atoms): 727 s on 16 vCPUs (Intel Xeon).", "a search for a step's saddles with the learned potential PET-MAD (109 atoms): 3,397 s on 16 vCPUs (AMD EPYC).", "rev-vdW-DF2 search for a saddle and its ends in our DFT code, with the learned potential PET-MAD choosing the steps (109 atoms): 3,356 s on 16 vCPUs (Intel Xeon).", "rev-vdW-DF2 relaxation of a slab in our DFT code (96 atoms): 72 s on 16 vCPUs (Intel Xeon).", "rev-vdW-DF2 single point on a slab in our DFT code, with a search for lower electronic states, 3 runs (96 to 109 atoms): 53 to 375 s each on 16 vCPUs (AMD EPYC, Intel Xeon).", "r²SCAN+rVV10 single point on a slab in our DFT code, with a search for lower electronic states, 2 runs (96 to 109 atoms): 141 to 668 s each on 16 vCPUs (AMD EPYC, Intel Xeon).", "optB88-vdW single point on a slab in our DFT code, with a search for lower electronic states, 2 runs (96 to 109 atoms): 53 to 69 s each on 16 vCPUs (AMD EPYC).", "RPBE single point on a slab in our DFT code, with a search for lower electronic states, 2 runs (96 to 109 atoms): 64 to 125 s each on 16 vCPUs (AMD EPYC, Intel Xeon).", "searches for saddles and their ends with a learned potential, and not DFT (109 atoms): 18 s on one shared H100.", "rev-vdW-DF2 force constants of an adsorbate by finite differences in our DFT code, 3 runs (109 atoms): 436 to 631 s each on 16 vCPUs (AMD EPYC, Intel Xeon)."]}